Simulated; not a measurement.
{"formula": "NiPt2Cu4", "space_group": "P1", "property": "magnetic ground state among collinear orders", "method": {"name": "r²SCAN", "program": "dft", "known_error": "On metals of V to Ni other than oxides and halides in our tests, it told rightly whether a magnet has a net moment or is an antiferromagnet in 82 of 96, made strong magnets' net moments 14% too large on average, and gave moments to 13 of 22 that have no magnetic order. Its competing phases and elements may have used any of our builds. Put on one zero, their energies agreed within 0.13 meV per atom in nine of ten, but about one magnetic run in fifty ended in another state."}, "notes": ["The moments are spins alone, and a site's is that within a sphere whose radius is about 0.4 of its atom's shortest bond.", "A label such as Ni1 counts that element's sites, in the structure's order.", "The values with spin–orbit coupling rest on a further run, with no atom moved and the spins started along c. All the others leave it out.", "Moments that are too large can reverse the polarisation's sign, as they do in iron.", "In our tests r²SCAN made most magnetic metals' net moments too large, a few by over half. A weak moment can be several times too large, and even a large one may not be real."], "caution": "Some of these results are doubtful; see the notes after them.", "values": {"magnetic_order": "ferromagnetic", "kind_of_order_is_decided_in_this_method": false, "net_moment_μB_per_formula_unit": 0.62, "magnetisation_T": 0.082, "site_moments_μB": {"Ni1": 0.42, "Ni2": 0.61, "Pt1": 0.1, "Pt2": 0.09, "Pt3": 0.07, "Pt4": 0.05}, "spin_polarisation_at_fermi_level_percent": -43, "with_spin_orbit": {"sizes_of_spin_moments_μB": {"Ni": {"from": 0.28, "to": 0.54}}, "net_spin_moment_μB_per_formula_unit": 0.51}, "without_it_on_the_same_k_points": {"sizes_of_spin_moments_μB": {"Ni": {"from": 0.41, "to": 0.64}}, "net_spin_moment_μB_per_formula_unit": 0.64}, "list_of_orders": [{"order": "parallel spins", "energy_meV_per_magnetic_atom": 0}, {"order": "spins opposed in none of the Ni1–Ni2 pairs at 3.69 Å, all at 3.72 Å and all at 4.52 Å", "energy_meV_per_magnetic_atom": 0.1}, {"order": "spins opposed in all of the Ni1–Ni2 pairs at 3.69 Å, all at 3.72 Å and all at 4.52 Å", "energy_meV_per_magnetic_atom": 0.2}, {"order": "spins opposed in all of the Ni1–Ni2 pairs at 3.69 Å, all at 3.72 Å and none at 4.52 Å", "energy_meV_per_magnetic_atom": 0.8}]}, "structure": {"cell": {"a": 5.062, "b": 6.181, "c": 6.755, "alpha": 64.25, "beta": 69.33, "gamma": 74.34}, "sites": [["Ni", "1a", 0, 0, 0], ["Ni", "1a", 0.1919, 0.7586, 0.5477], ["Pt", "1a", 0.1423, 0.5805, 0.2736], ["Pt", "1a", 0.6091, 0.4756, 0.4058], ["Pt", "1a", 0.7645, 0.0296, 0.6969], ["Pt", "1a", 0.8597, 0.4242, 0.7267], ["Cu", "1a", 0.0505, 0.1797, 0.2581], ["Cu", "1a", 0.2861, 0.1291, 0.5731], ["Cu", "1a", 0.3288, 0.3267, 0.8449], ["Cu", "1a", 0.4179, 0.7157, 0.8503], ["Cu", "1a", 0.4734, 0.9081, 0.1219], ["Cu", "1a", 0.5671, 0.2752, 0.1471], ["Cu", "1a", 0.7063, 0.8622, 0.424], ["Cu", "1a", 0.9086, 0.6125, 0.9782]], "relaxed_in": "r²SCAN", "starting_structure": "a calculated one from the Alexandria database"}, "ground_state": {"method": "r²SCAN", "program": "dft", "energy_above_hull_meV_per_atom": 81}, "notes_on_the_results": {"notes": ["By their coarse meshes of k-points, the list's energies can be several meV off.", "The polarisation is averaged over about 0.1 eV, and is negative since it favours the minority spin.", "The magnetic order is undecided, since the lowest states are too close to rank with confidence. One of them has opposed spins and no net moment, and the values are for another.", "No state is clearly lower than this one, of those found from 17 collinear starts. The list's distances and energies, per Ni, are from rougher runs with fewer k-points, on the structure relaxed from parallel spins. With the two compared states relaxed and with the full k-points, the best other state (spins opposed in all of the pairs at 3.69 Å, all at 3.72 Å and all at 4.52 Å) lies 0.3 meV per Ni lower. That is so slight that parallel spins are shown by convention. The list leaves out further states, from +1.2 up."]}}